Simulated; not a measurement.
{"formula": "Ba21Ge2O5", "space_group": "Fd-3m", "property": "relaxed structure and formation energy", "method": {"name": "r²SCAN", "program": "dft", "known_error": "On alloys and other crystals with few anions or none in our tests, it missed measured formation enthalpies by 0.05 eV per atom and volumes by 1.5% on average. Its competing phases and elements may have used any of our builds. Put on one zero, their energies agreed within 0.13 meV per atom in nine of ten, but about one magnetic run in fifty ended in another state."}, "notes": ["A learned potential took the relaxation's first steps, and DFT finished it. No distortion of lower symmetry was looked for, except any that an order of spins or orbitals brings, so the crystal may be unstable against one.", "The hull is built from a list of measured and predicted phases of these elements, in the same method. Most of those were relaxed by a learned potential and then loosely by DFT, which in a few left the potential's cell as it was.", "The states at the Fermi level are averaged over about 0.1 eV.", "A label such as Ba1 counts that element's sites, in the structure's order.", "The formation energy is relative to bcc Ba, diamond Ge and O₂ molecules.", "Our list of phases has no other structure of this formula, so none was compared."], "caution": "Some of these results are doubtful; see the notes after them.", "values": {"formation_energy_eV_per_atom": -1.1, "energy_above_hull_meV_per_atom": 40, "cohesive_energy_eV_per_atom": 3.41, "band_gap_eV": 0.0, "states_at_fermi_level_per_eV_per_atom": 0.42, "unenhanced_sommerfeld_coefficient_mJ_per_K2_per_mol_of_atoms": 0.99, "density_g_per_cm3": 4.33, "volume_Å3_per_atom": 42.59, "magnetic_order": "antiferromagnetic", "kind_of_order_is_decided_in_this_method": true, "net_moment_μB_per_formula_unit": 0.0, "dimensions_of_bonding": 3, "is_polar": false, "nearest_neighbours_Å": {"Ba–O": 2.66, "Ba–Ge": 3.75, "Ba–Ba": 3.76}, "neighbours": {"Ba1": "16 Ba (4 at 4.59 and 12 at 4.90 Å)", "Ba2": "14 Ba (2 at 4.59 and 12 at 4.69 Å)", "Ba3": "3 O (1 at 2.66 and 2 at 2.83 Å), 2 Ge at 3.75 Å and 4 Ba at 3.76 Å", "Ba4": "1 O at 2.69 Å, 1 Ge at 3.90 Å and 11 Ba at 3.90 to 4.90 Å", "Ge": "12 Ba (6 at 3.75 and 6 at 3.90 Å) [icosahedron]", "O1": "6 Ba at 2.66 Å [OBa₆ octahedron]", "O2": "6 Ba (3 at 2.69 and 3 at 2.83 Å) [OBa₆ octahedron, angles 83 to 93°]"}, "lowest_mixture_of_other_formulas": [{"formula": "Ba3GeO", "space_group": "Pnma", "share_of_atoms": 0.357, "formation_energy_eV_per_atom": -1.517, "structure_is_from": "the Materials Project"}, {"formula": "Ba2O", "space_group": "Ibam", "share_of_atoms": 0.321, "formation_energy_eV_per_atom": -1.86, "structure_is_from": "our own calculations"}, {"formula": "Ba", "share_of_atoms": 0.321}], "energy_above_that_mixture_meV_per_atom": 40}, "structure": {"origin_choice": 2, "cell": {"a": 21.209}, "sites": [["Ba", "8a", 0.125, 0.125, 0.125], ["Ba", "16c", 0, 0, 0], ["Ba", "48f", 0.4997, 0.125, 0.125], ["Ba", "96g", 0.0499, 0.0499, 0.3302], ["Ge", "16d", 0.5, 0.5, 0.5], ["O", "8b", 0.375, 0.375, 0.375], ["O", "32e", 0.2836, 0.2836, 0.2836]], "relaxed_in": "r²SCAN", "before_relaxation": {"source": "a calculated one from the Open Quantum Materials Database", "space_group": "Fd-3m", "origin_choice": 2, "cell": {"a": 21.088}, "sites": [["Ba", "8a", 0.125, 0.125, 0.125], ["Ba", "16c", 0, 0, 0], ["Ba", "48f", 0.4982, 0.125, 0.125], ["Ba", "96g", 0.0515, 0.0515, 0.3289], ["Ge", "16d", 0.5, 0.5, 0.5], ["O", "8b", 0.375, 0.375, 0.375], ["O", "32e", 0.2836, 0.2836, 0.2836]]}}, "notes_on_the_results": {"notes": ["Through its 3 O, Ba3 shares edges with 4 Ba, and corners with 7 Ba (Ba–O–Ba 92 to 180°). Through its 1 O, Ba4 shares corners with 5 Ba (Ba–O–Ba 92 to 173°). That count leaves out Ge.", "The relaxed crystal is itself among the listed phases, one from the Materials Project, and the Materials Project or the COD lists a sample in its space group.", "Only some starts reach its moments, and DFT often gives such a metal moments that the real one lacks, so this one's may not be real.", "In its magnetic order, a distortion shifts atoms by up to 0.05 Å, which is averaged out in the structure that is given."]}, "run_times": {"relaxation_and_ground_state": ["The learned potential PET-MAD, first guess at the structure, which DFT may not use (56 atoms): 13 s on 4 vCPUs (Intel Xeon).", "r²SCAN single point, 2 runs (56 atoms): 29 s (16 k-points, light settings) and 95 s (2×2×2 k-mesh, spin-polarised) on 4 vCPUs (Intel Xeon).", "r²SCAN single point, 6 runs (spin-polarised, light settings): from 16 s (56 atoms, 16 k-points) to 3.3 min (112 atoms, 16 k-points) on 16 vCPUs (AMD EPYC), summing to 8.9 min.", "r²SCAN single point, 2 runs (spin-polarised, light settings): 5 s (56 atoms, 32 k-points) and 8 s (112 atoms, 16 k-points) on one H100 GPU.", "r²SCAN relaxation, 5 runs: from 22 s (56 atoms, 4×4×4 k-mesh, 2 steps) to 9.3 min (112 atoms, 8 k-points, spin-polarised, 5 steps) on 16 vCPUs, summing to 17 min.", "r²SCAN relaxation (56 atoms, 4×4×4 k-mesh, spin-polarised, 2 steps): 7 s on one H100 GPU.", "r²SCAN relaxation (112 atoms, 24 k-points, spin-polarised, 2 steps): 6.5 min on 32 vCPUs (AMD EPYC).", "r²SCAN single point with band energies (112 atoms, 24 k-points, bands at 47 k-points, spin-polarised): 17 min on 16 vCPUs (AMD EPYC).", "Together these used 15 vCPU-hours and 20 s of an H100."]}}